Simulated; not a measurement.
{"title": "Cu dissolved in TaSi₂", "series": ["Cu in silicides, between the sites", "Cu in silicides, on a metal's site", "Cu in silicides, on a non-metal's site", "Guests in TaSi₂, between the sites", "Guests in TaSi₂, on the Si site", "Guests in TaSi₂, on the Ta site"], "method": "Plane-wave PAW DFT in our DFT code, in a neutral periodic cell of the ideal crystal, of fixed size, at 0 K, with no zero-point energy or spin–orbit coupling. The learned potentials PET-MAD-S 1.6 and PET-OMat-S 1.0 proposed starting structures, and give none of the values. r²SCAN relaxed them with quicker settings: a 2×2×2 k-mesh, a smearing of 0.2 eV, coarser grids, larger cores for a host's late metals, and plane waves that fade out around 390 eV. r²SCAN's energies are single points at those structures, on a 5×5×5 mesh (interpolated from a coarser one) with that cutoff at 450 eV and a search for lower electronic and magnetic states, and are extrapolated from a smearing of 0.1 eV to none. PBEsol, RPBE and optB86b-vdW gave single points on the coarse mesh, with spin only where r²SCAN has moments and with those structures stretched to each one's own lattice, and take r²SCAN's correction for the mesh. Tantalum has 13 valence electrons.", "definitions": "A solution energy is that of putting one guest atom in the crystal, and is positive where that costs energy. The guest comes from face-centred cubic Cu. A removed host atom goes to a reservoir at either of two limits. Each is where the host meets that pure element (body-centred cubic Ta; diamond-cubic Si) or, if that comes first, where the other element's vacancies cost nothing. Each method has its own limits, which are named as in r²SCAN. These are outer bounds, which ignore antisites, the host's other compounds and any that the guest would form. A relaxation volume is by how much the defect would swell the crystal at a fixed shape (which the bulk modulus also assumes), from the cell's pressure. The strain energy is roughly what that swelling would take off the solution energy, and hasn't been taken off. A route's highest saddle includes the making of any vacancy, and so is its activation energy in equilibrium, along its easiest direction. Routes and sites that aren't listed aren't compared, and may be lower.", "known_errors": "These solution energies haven't been checked against measurements. Interstitials' barriers in compounds haven't been checked against measurements. In compounds, activation energies were on average 51% off the measured ones, and 9 of 10 were too high. That misses our mark for the values. In tests, a final mesh 1.6 times as dense moved 9 solution energies by 0.03 eV on average (0.9% of their size, and 0.06 eV at most). Cells of twice the size moved 15 solution energies by 0.05 eV on average (1.4% of their size, and 0.19 eV at most). VASP in our DFT code's place moved 9 solution energies by 0.01 eV on average (0.3% of their size, and 0.03 eV at most).", "doubts": ["Some of these results are doubtful; see the notes after them."], "host": {"name": "TaSi₂", "structure": "CrSi₂ type", "space_group": "P6_222 (180)", "r²SCAN lattice constants, Å": [4.777, 4.777, 6.556], "r²SCAN bulk modulus, GPa": 196, "supercell": "162 sites, at least 13.11 Å from their images", "formation energy, eV per atom": {"r²SCAN": -0.46, "PBEsol": -0.58, "RPBE": -0.44, "optB86b-vdW": -0.45}, "r²SCAN mean Bader charges, e": {"Ta": 0.94, "Si": -0.47}, "r²SCAN chemical potentials, in eV from the pure elements'": {"Ta-rich": {"Ta": 0.0, "Si": -0.69}, "Si-rich": {"Ta": -1.38, "Si": 0.0}}}, "sites": {"on the Ta site": {"solution energy, eV": {"against pure Ta": {"r²SCAN": 3.38, "PBEsol": 3.11, "RPBE": 2.99, "optB86b-vdW": 3.06}, "Ta-rich": {"r²SCAN": 3.38, "PBEsol": 3.11, "RPBE": 2.99, "optB86b-vdW": 3.06}, "Si-rich": {"r²SCAN": 2.0, "PBEsol": 1.37, "RPBE": 1.66, "optB86b-vdW": 1.7}}, "agreement": "r²SCAN, PBEsol, RPBE and optB86b-vdW put its value against pure Ta from 2.99 to 3.38 eV, a spread of 12% of r²SCAN's value.", "in r²SCAN": {"guest's nearest atoms' distances, Å": {"Si": [2.42, 2.48, 2.48, 2.52, 2.52, 2.69, 2.7, 2.97, 2.97], "Ta": [2.94, 2.95]}, "guest's Bader charge, e": -0.01, "guest's Bader volume, Å³": 11.8, "guest's moment, μB": 0.0, "relaxation volume, Å³": -1.0, "those distances in the perfect crystal, Å": {"Si": [2.6, 2.6, 2.6, 2.6, 2.72, 2.72, 2.72, 2.72, 2.83, 2.83], "Ta": [3.24, 3.24, 3.24, 3.24]}, "guest's distance from the site, Å": 0.53, "largest move of a host atom, Å": 0.14, "strain energy of the fixed cell, eV": 0.0, "atoms around the guest (x y z from it, Å)": "Si 0.00 -2.42 0.01; Si 1.18 -0.11 -2.18; Si -1.17 -0.10 2.19; Si -2.39 -0.80 -0.01; Si 2.39 -0.80 0.03; Si -1.12 1.19 -2.14; Si 1.12 1.19 2.15; Ta -1.19 -1.55 -2.19; Ta 1.19 -1.55 2.21; Si -2.34 1.82 0.03; Si 2.35 1.83 -0.01; Si 0.00 3.38 0.01"}}, "on the Si site": {"solution energy, eV": {"against pure Si": {"r²SCAN": 0.76, "PBEsol": 0.92, "RPBE": 0.68, "optB86b-vdW": 0.72}, "Ta-rich": {"r²SCAN": 0.07, "PBEsol": 0.05, "RPBE": 0.02, "optB86b-vdW": 0.04}, "Si-rich": {"r²SCAN": 0.76, "PBEsol": 0.92, "RPBE": 0.68, "optB86b-vdW": 0.72}}, "agreement": "r²SCAN, PBEsol, RPBE and optB86b-vdW put its value against pure Si from 0.68 to 0.92 eV, a spread of 32% of r²SCAN's value.", "in r²SCAN": {"guest's nearest atoms' distances, Å": {"Si": [2.48, 2.48, 2.58, 2.67, 2.68, 3.16, 3.16], "Ta": [2.66, 2.66, 2.79, 2.79, 2.83]}, "guest's Bader charge, e": -0.32, "guest's Bader volume, Å³": 12.2, "guest's moment, μB": 0.0, "relaxation volume, Å³": 1.2, "those distances in the perfect crystal, Å": {"Si": [2.55, 2.55, 2.62, 2.83, 2.83, 3.15, 3.15], "Ta": [2.6, 2.6, 2.72, 2.72, 2.83]}, "guest's distance from the site, Å": 0.06, "largest move of a host atom, Å": 0.12, "strain energy of the fixed cell, eV": 0.0, "atoms around the guest (x y z from it, Å)": "Si -0.05 -1.29 -2.12; Si -1.15 0.60 2.12; Si -2.24 -1.29 0.00; Ta 0.00 1.41 -2.25; Ta 1.22 -0.71 2.26; Si 2.35 -1.29 -0.01; Si 0.06 2.68 0.01; Ta -2.42 1.40 0.00; Ta 0.01 -2.79 0.00; Ta 2.45 1.41 0.00; Si -2.30 -0.03 -2.17; Si -1.18 -1.98 2.17; Si 2.42 -0.01 -2.17; Si 1.19 2.11 2.18"}}, "added, as an interstitial": {"solution energy, eV": {"r²SCAN": 2.54, "PBEsol": 2.56, "RPBE": 2.6, "optB86b-vdW": 2.51}, "agreement": "r²SCAN, PBEsol, RPBE and optB86b-vdW put it from 2.51 to 2.60 eV, a spread of 4% of r²SCAN's value.", "in r²SCAN": {"form": "The guest lies off the sites, 1.71 Å from the nearest.", "guest's nearest atoms' distances, Å": {"Si": [2.11, 2.11, 2.11, 2.11], "Ta": [2.67, 2.67, 2.67, 2.67]}, "guest's Bader charge, e": -1.75, "guest's Bader volume, Å³": 14.4, "guest's moment, μB": 0.0, "relaxation volume, Å³": 16.5, "atoms around the guest (x y z from it, Å)": "Si -1.33 -0.98 1.32; Si 1.33 -0.97 -1.32; Si 1.33 0.98 1.32; Si -1.33 0.97 -1.32; Ta -1.19 2.11 1.12; Ta 1.19 -2.11 1.12; Ta 1.19 2.11 -1.12; Ta -1.19 -2.11 -1.12", "strain energy of the fixed cell, eV": 0.07}}}, "compared": {"Ta-rich": {"lowest of these sites": {"r²SCAN": "Si site", "PBEsol": "Si site", "RPBE": "Si site", "optB86b-vdW": "Si site"}, "each route's highest saddle over the guest on its lowest site, eV": {"as an interstitial": {"r²SCAN": 4.11, "PBEsol": 4.1, "RPBE": 4.03, "optB86b-vdW": 4.0}, "by Ta vacancies": {"r²SCAN": 11.66, "PBEsol": 11.25, "RPBE": 10.62, "optB86b-vdW": 10.78}, "by Si vacancies": {"r²SCAN": 2.47, "PBEsol": 2.61, "RPBE": 2.22, "optB86b-vdW": 2.39}}, "lowest of these routes": {"r²SCAN": "by Si vacancies", "PBEsol": "by Si vacancies", "RPBE": "by Si vacancies", "optB86b-vdW": "by Si vacancies"}}, "Si-rich": {"lowest of these sites": {"r²SCAN": "Si site", "PBEsol": "Si site", "RPBE": "Si site", "optB86b-vdW": "Si site"}, "each route's highest saddle over the guest on its lowest site, eV": {"as an interstitial": {"r²SCAN": 3.42, "PBEsol": 3.23, "RPBE": 3.36, "optB86b-vdW": 3.32}, "by Ta vacancies": {"r²SCAN": 8.21, "PBEsol": 6.88, "RPBE": 7.28, "optB86b-vdW": 7.38}, "by Si vacancies": {"r²SCAN": 3.16, "PBEsol": 3.49, "RPBE": 2.89, "optB86b-vdW": 3.07}}, "lowest of these routes": {"r²SCAN": "by Si vacancies", "PBEsol": "as an interstitial", "RPBE": "by Si vacancies", "optB86b-vdW": "by Si vacancies"}}}, "notes_on_the_results": {"doubts": ["The route by Ta vacancies has doubts, which its own record lists."]}, "run_times": ["r²SCAN relaxation of the perfect supercell, in our DFT code (162 atoms): 145 s on 16 vCPUs (AMD EPYC).", "r²SCAN single points at the full cutoff, on the fine mesh with a search for lower electronic states, and on the coarse mesh, in our DFT code, 6 runs (162 to 163 atoms): 375 to 626 s each on 32 vCPUs (AMD EPYC).", "single points in PBEsol, RPBE, optB86b-vdW, in our DFT code, 4 runs (162 to 163 atoms): 154 to 721 s each on 8 vCPUs (AMD EPYC).", "relaxations of a reference crystal or molecule in each functional, in our DFT code, 8 runs (1 to 9 atoms): 5 to 46 s each on 8 vCPUs (AMD EPYC).", "a search for single sites' forms with the learned potential PET-OMat-S 1.0, which only proposes structures, 2 runs (162 atoms): 43 to 59 s each on 4 vCPUs (Intel Xeon).", "r²SCAN relaxations of one site, in our DFT code, 2 runs (162 atoms): 96 to 170 s each on 8 vCPUs (AMD EPYC).", "a search for forms and paths with the learned potential PET-OMat-S 1.0, which only proposes structures (163 atoms): 633 s on 8 vCPUs (AMD EPYC).", "a stretch of the search for the lowest path, which is many r²SCAN relaxations and elastic bands, in our DFT code (163 atoms): 1,831 s on 16 vCPUs (AMD EPYC)."]}